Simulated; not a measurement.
{"formula": "LiBeN", "space_group": "P2_1/c", "property": "point defect", "of": {"defect": "Be on Li's site"}, "method": {"name": "HSE06 supercell at one k-point, with the atoms held where r²SCAN left them after a search in PBEsol, and corrected for its size", "program": "VASP 6.6.1, with our DFT code for the band gap and the permittivities, and pydefect 0.10.1 for the correction"}, "notes": ["Charges from +1 to −1 were calculated, in a supercell of 96 atoms whose images lie 9.8 Å apart. There, at one mean-value k-point, away from Γ, VASP relaxed eleven defect structures with PBEsol, and then, with r²SCAN, the best at each charge that the defect held. A relaxation stops, often at its first step in the second functional, once it is predicted to gain under 4 meV more in the first or 8 meV in the second, and that gain is counted. One that runs out of steps may have up to 50 meV left. The size correction (after Kumagai and Oba) uses a static permittivity of 7.2 to 10.4 by axis.", "Only the nearest neighbours are listed, so longer bonds may be left out.", "The remaining notes are on the crystal's structure and ground state.", "The gap in r²SCAN is typically 20 to 30% too narrow, by our tests."], "caution": "Some of these results are doubtful; see the notes after them.", "structure": {"cell": {"a": 4.518, "b": 4.722, "c": 5.777, "beta": 125.09}, "sites": [["Li", "4e", 0.1763, 0.042, 0.4119], ["Be", "4e", 0.4189, 0.6073, 0.6071], ["N", "4e", 0.3482, 0.6958, 0.3001]], "relaxed_in": "r²SCAN", "starting_structure": "a measured one from the Crystallography Open Database"}, "values": {"host_band_gap_eV": 3.9, "stable_charges": [1, 0], "further_charges_may_be_stable": true, "transition_levels": [{"charges": "+1/0", "above_valence_band_eV": null, "below_conduction_band_eV": null}]}, "ground_state": {"method": "r²SCAN", "program": "our DFT code", "energy_above_hull_meV_per_atom": 0, "magnetic_order": "none"}, "notes_on_the_results": {"notes": ["VASP then ran HSE06 on three of the defect's structures and on the perfect cell, with the atoms held. Those are the states that were stable in r²SCAN or might become so, and the hybrid hasn't tested any other charge. The valence-band top is the perfect cell's highest level, moved by r²SCAN's step from its k-point to the true top, and the gap of 3.9 eV is HSE06's by our DFT code.", "As the Fermi level rises through the gap, the defect's charge goes from +1 to 0. (+1/0) isn't settled: at a charge of 0, the search for a trapped electron found only one that has at most a quarter of its orbital on any one atom, and whose depth this method can't give. Whatever that state's energy, the charges +1 and −1 cross 3.87 eV above the valence-band top and 0.03 eV below the conduction-band bottom, so the donor level is at least that deep. It isn't known whether the defect can turn negative.", "Counting from the valence-band top, the study from r²SCAN's energies, in the same gap, has (+1/0) not settled.", "At a charge of +1, it has 4 N at 1.79 to 1.92 Å, 3 Be at 2.14 to 2.57 Å and 2 Li at 2.35 to 2.49 Å, where Li had 4 N at 2.07 to 2.21 Å, 3 Be at 2.29 to 2.52 Å and 2 Li at 2.37 to 2.52 Å.", "In HSE06 some of the charge is in a band at a charge of 0, so that state is left out.", "These further numbers aren't settled. A state at a charge of 0 isn't counted, since some of the charge is in a band. If it is counted, then by HSE06's own states, at +1, 0 and −1, (+1/0) lies 0.04 eV below the conduction-band bottom, and (0/−1) lies 0.02 eV below the conduction-band bottom. The energy of an electron in a wide orbital depends on the cell. At its one k-point, the perfect crystal's lowest empty level lies 0.41 eV above the conduction-band bottom, and the electron gains up to 0.16 eV by exchange with itself.", "HSE06 often makes so wide a gap too narrow, by a few tenths of an eV or, in the widest, by over 2 eV, so levels may lie further from one edge or both than is given, and one just inside the true gap may be missed.", "The remaining notes are on the crystal's structure and ground state.", "Only estimates put some other structures of this formula higher, so one may still be lower. They rest partly on a stored DFT result in our DFT code's r²SCAN+rVV10, shifted by a fit to the scale of our DFT code's r²SCAN, and partly on structures that a learned potential relaxed, and DFT didn't."], "on_the_method": {"known_error": "This sort of defect wasn't checked systematically, but donors' levels deeper than 0.1 eV were 0.3 eV from measured ones on average, and anion vacancies' 0.5 eV."}}, "run_times": {"this_property": ["Our DFT code, r²SCAN single point (12 atoms, 90 k-points): 7 s on 4 vCPUs (AMD EPYC).", "Our DFT code, HSE06 single point with band energies (12 atoms, 48 k-points, bands at 1 k-point): 16 s on 16 vCPUs (AMD EPYC).", "Our DFT code, r²SCAN single point with band energies (12 atoms, 180 k-points, bands at 4 k-points): 7 s on 4 vCPUs (AMD EPYC).", "Our DFT code, r²SCAN DFPT Γ-point phonons, permittivity and Born charges with their ground state (12 atoms, 90 k-points, further k-points of its own for the field's response): 19 s on 16 vCPUs (AMD EPYC).", "pydefect, finite-size charge corrections, 15 runs: 2 to 4 s each on 4 vCPUs (AMD EPYC), summing to 37 s.", "Its runs, timed or not, include those on the perfect crystal, and the semilocal search for the defect's structures."]}}